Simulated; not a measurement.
{"formula": "SrYZn2", "space_group": "P4/mmm", "property": "optical response and colour of a metal", "method": {"name": "r²SCAN", "program": "dft", "known_error": "In our tests on 21 metals, its reflectance near 633 nm missed the measured one by 4 percentage points in the median, but by 19 to 28 in copper, TiN and AuAl₂, and in an earlier test by 38 in VN."}, "notes": ["The spectrum is that of independent particles, without local fields or spin–orbit coupling. The free electrons' damping isn't calculated, but taken as 0.1 eV. The transitions between bands are smeared by 0.1 eV, and their lifetimes, which would smooth peaks and dips, are left out.", "A reflectance is a flat surface's at normal incidence, and the colour is that of its mirror reflection in daylight. They and ε are means over polarisations. The film is free-standing and has that mean ε, and the sunlight is AM1.5G. The sphere is far smaller than the wavelength, and a value for a range is a mean over photon energy.", "The lowest plasmon is taken as the first energy at which ε₁ rises through zero with an ε₂ under 2, or under 5 if that zero is sharp. The strongest peak of energy loss can lie far higher. Over 8 eV ε₁ often grazes zero, so the plasmon can be many eV wide, and another zero could have counted. Its energy hasn't been tested against measurement."], "structure": {"cell": {"a": 3.723, "c": 7.395}, "sites": [["Sr", "1a", 0, 0, 0], ["Y", "1b", 0, 0, 0.5], ["Zn", "2h", 0.5, 0.5, 0.2939]], "relaxed_in": "r²SCAN", "starting_structure": "a calculated one from the Alexandria database"}, "values": {"unscreened_plasma_energy_of_free_electrons_eV": 4.15, "least_unscreened_plasma_energy_over_polarisations_eV": 2.16, "polarisation_of_plasmon_and_onset": "across c", "lowest_plasmon_eV": 11.48, "interband_onset_eV": null, "reflectance_percent": {"450 nm": 54, "550 nm": 54, "633 nm": 52, "650 nm": 53}, "permittivity_at_633_nm": {"ε1": -2.3, "ε2": 15}, "interband_ε2": {"0.5 eV": 28, "0.75 eV": 31, "1 eV": 29, "1.25 eV": 22, "1.5 eV": 18, "2 eV": 14, "3 eV": 8.4, "5 eV": 4.4}, "plasmonic_quality_−ε1/ε2_at_633_nm": 0.16, "colour_CIELAB": {"L*": 78, "a*": -1, "b*": 0, "C*": 1}, "sunlight_absorbed_by_an_opaque_piece_percent": 41, "daylight_through_a_10_nm_film_percent": 30, "width_of_hyperbolic_range_eV": 0.0, "absorption_of_a_small_sphere_in_water_um2_per_um3": {"400 to 700 nm": 23, "700 to 1350 nm": 7.1}, "mean_interband_ε2_from_800_to_2500_nm": 26}, "ground_state": {"method": "r²SCAN", "program": "dft", "energy_above_hull_meV_per_atom": 64, "magnetic_order": "none"}, "notes_on_the_results": {"notes": ["The free electrons' plasma energy is 4.15 eV (4.8 across c and 2.2 along c). The plasmon is given for light polarised across c, where the crystal conducts best. With the transitions between bands, the lowest plasmon lies at 11.48 eV, where that polarisation's ε₁ rises through zero and ε₂, with the free electrons' part, is 0.34.", "Up to 8 eV, the mean ε₂ of the transitions between bands has a local peak of 7.4 at 4.1 eV. For light polarised across c, the ε₂ of the transitions between bands is already over 1 at 0.3 eV, the lowest energy that is looked at, so no onset is given. A clear window, in which it stays under 1 just above the plasmon, is looked for only where the plasmon lies under 5 eV.", "Between 0.5 and 5 eV, a small sphere of it in water absorbs with its most prominent peak at 3.54 eV, where its cross-section for each volume is 69 μm² per μm³ and ε is −3.2 + 4.4i for the polarisation that absorbs most. By 5 eV that cross-section has risen further, to 113. The sphere's plasmon needs ε₁ near −3.5 and a small ε₂.", "From 0.3 eV, the lowest energy that is looked at, to 1.10 eV, ε₁ is negative for one polarisation and positive for another, and that is the widest of several such stretches. But to count as hyperbolic it has to be larger in size than ε₂ in both, and no such range is 0.05 eV wide. Within that stretch it comes nearest at 0.59 eV, where ε is −51 + 35i across c and 31 + 38i along c."]}, "run_times": {"this_property": ["r²SCAN single point with independent-particle optics (4 atoms, 576 k-points, 64 bands, k·p interpolation between the k-points): 35 s on 4 vCPUs (AMD EPYC)."]}}